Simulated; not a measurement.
{"formula": "C8H10N4NiO6", "space_group": "P2_1/c", "property": "Bader charges", "method": {"name": "r²SCAN+rVV10, with Bader's analysis of the density", "program": "our DFT code", "known_error": "In our tests on over 100 crystals, our DFT code's and VASP's mean charges of an element differed by 0.01 e in the median, and by about 0.3 e at most, in perchlorates, where our DFT code's match a calculation with all the electrons."}, "notes": ["Sites are numbered by element in the order of the structure's list, and are given only where an element's atoms differ by 0.05 e or more.", "A Bader charge is not an oxidation state: in a salt it's usually smaller, and in an alloy it also counts how the atoms share the space.", "Our own script averages the atoms' charges, and gives any maximum of the density on a bond between two like atoms of a non-metal or metalloid to those atoms.", "The remaining notes are on the crystal's structure and ground state.", "Without a U, the gap in r²SCAN+rVV10 of a compound with moments on an open d shell can be several times too narrow.", "r²SCAN+rVV10 can choose the wrong magnetic order, or give one to a crystal that really has none."], "caution": "The crystal's structure or ground state is in some doubt; see the notes after the results.", "structure": {"cell": {"a": 6.392, "b": 12.253, "c": 6.97, "beta": 97.65}, "sites": [["Ni", "2a", 0, 0, 0], ["C", "4e", 0.0272, 0.2314, 0.982], ["C", "4e", 0.1849, 0.7039, 0.6139], ["C", "4e", 0.3518, 0.7358, 0.2029], ["C", "4e", 0.4346, 0.5898, 0.7096], ["O", "4e", 0.0875, 0.1703, 0.5014], ["O", "4e", 0.1049, 0.5134, 0.2294], ["O", "4e", 0.143, 0.1514, 0.0432], ["N", "4e", 0.2405, 0.5951, 0.6198], ["N", "4e", 0.4935, 0.1908, 0.7384], ["H", "4e", 0.027, 0.5715, 0.1512], ["H", "4e", 0.0799, 0.0545, 0.6565], ["H", "4e", 0.3696, 0.6498, 0.2304], ["H", "4e", 0.3493, 0.2067, 0.6602], ["H", "4e", 0.4695, 0.0178, 0.7637]], "relaxed_in": "r²SCAN+rVV10", "starting_structure": "a measured one from the Crystallography Open Database"}, "values": {"mean_charges_e": {"Ni": 1.33, "C": 0.92, "O": -1.26, "N": -1.33, "H": 0.42}, "charges_of_unlike_sites_e": {"C1": 1.72, "C2": 0.42, "C3": 0.44, "C4": 1.1, "O1": -1.29, "O2": -1.24, "O3": -1.24, "H1": 0.64, "H2": 0.63, "H3": 0.14, "H4": 0.53, "H5": 0.15}, "mean_basin_volumes_Å3": {"Ni": 9.0, "C": 8.2, "O": 16.3, "N": 13.8, "H": 3.5}}, "ground_state": {"method": "r²SCAN+rVV10", "program": "our DFT code", "energy_above_hull_meV_per_atom": 123, "magnetic_order": "antiferromagnetic", "kind_of_order_is_decided_in_this_method": false}, "notes_on_the_results": {"notes": ["The basins leave out 3% of the cell, where the density is under 0.001 electrons per bohr³.", "The remaining notes are on the crystal's structure and ground state.", "Its volume ends 6% smaller than in the measured structure from which it began. The calculation leaves out thermal and zero-point expansion.", "The magnetic order is undecided, since the lowest states are too close to rank with confidence.", "The gap depends on the order: in r²SCAN+rVV10 and on the same k-points, another state, with a net moment of 2.0 μB per formula unit, has a gap that is 0.10 eV narrower."]}, "run_times": {"this_property": ["Our DFT code, r²SCAN+rVV10 single point with Bader charges (58 atoms, 72 k-points, spin-polarised): 3.5 min on 16 vCPUs (Intel Xeon)."]}}